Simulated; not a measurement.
{"formula": "ThI2Br2", "space_group": "C2/m", "property": "spin–orbit splittings at the band edges", "method": {"name": "r²SCAN with spin–orbit coupling", "program": "dft", "known_error": "In our tests on 11 semiconductors with no atom heavier than tellurium, r²SCAN's split-off energies were typically 5% under the measured ones (in Carrier and Wei, arXiv:cond-mat/0403409), while its gaps are usually too narrow, and its spin splittings have had only one test against measurement (Sakano et al., arXiv:1205.3005)."}, "notes": ["The bands, and so the gap, were made self-consistent with spin–orbit coupling, with no atom moved.", "The crystal has an inversion, which with time reversal keeps every level twofold, so no band's spins are split.", "Coordinates of k are in the reciprocal axes of the conventional cell.", "The remaining notes are on the crystal's structure and ground state.", "The gap of a halide in r²SCAN+rVV10 is typically 25 to 35% too narrow, by our tests."], "values": {"r²SCAN_gap_without_the_coupling_eV": 2.98, "r²SCAN_gap_with_the_coupling_eV": 2.88, "valence_top_at": "Γ", "conduction_bottom_at": "zone-boundary point k = (1, 0, −0.5)", "valence_spin_splitting_meV": 0, "valence_spin_splitting_coefficient_α_eV_Å": 0, "conduction_spin_splitting_meV": 0, "conduction_spin_splitting_coefficient_α_eV_Å": 0}, "structure": {"cell": {"a": 11.614, "b": 9.693, "c": 7.144, "beta": 100.43}, "sites": [["Th", "4i", 0.1916, 0, 0.4399], ["I", "8j", 0.1259, 0.306, 0.2973], ["Br", "4i", 0.0617, 0, 0.7574], ["Br", "4i", 0.3253, 0, 0.1666]], "relaxed_in": "r²SCAN+rVV10", "starting_structure": "a calculated one, made by putting other elements into a structure from the Materials Project or the Crystallography Open Database and relaxing it with the learned potential PET-OMat"}, "ground_state": {"method": "r²SCAN+rVV10", "program": "dft", "energy_above_hull_meV_per_atom": 42, "magnetic_order": "none"}, "notes_on_the_results": {"notes": ["Without the coupling, neither edge is a threefold level that lies clear of the other bands, so no split-off energy is given."]}, "run_times": {"this_property": ["r²SCAN single point, 2 runs (10 atoms): 12 s (24 k-points) and 24 s (108 k-points) on 4 vCPUs (Intel Xeon).", "r²SCAN single point with band energies (10 atoms, 24 k-points, bands at 62 k-points): 18 s on 16 vCPUs (Intel Xeon).", "r²SCAN single point with band energies (10 atoms, 24 k-points, bands at 10 k-points): 17 s on 4 vCPUs (Intel Xeon).", "r²SCAN+SOC single point with band energies (10 atoms, 24 k-points, with a search for the band edges over many further k-points): 20 s on 16 vCPUs (Intel Xeon).", "Together these used 14 vCPU-minutes."]}}